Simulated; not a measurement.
{"formula": "BaCu2ZrS4", "space_group": "I222", "property": "second-order optical susceptibility", "method": {"name": "r²SCAN perturbation theory to third order, for the electrons at low frequency with the ions held", "program": "The DFT code, with our own scripts for the figures over directions", "known_error": "In our tests on CdTe, ZnGeP₂, GaAs and ZnO, whose gaps in r²SCAN are under 1.5 eV, the largest entries were 1.2, 1.2, 1.35 and 3.2 times those measured with infrared light (ZnO's by Zu et al., arXiv:2304.14532), and a smaller entry was far rougher."}, "notes": ["The response has local fields but no excitons, and keeps r²SCAN's own gap, which is about 1.5 eV on its k-mesh, though a mesh can miss the band edges.", "d is half of χ⁽²⁾, in Voigt's notation with x, y and z along a, b and c. Symmetry, and Kleinman's at low frequency, gives the entries that aren't listed, and all change sign in the inverted crystal.", "A powder's d is Kurtz and Perry's root mean square over orientations, which ignores phase matching. The largest d is a size, without its sign.", "Copper's filled 3d levels lie too high in r²SCAN, which often makes the gap far too narrow, so the electrons' response may be several times too large.", "The remaining notes are on the crystal's structure and ground state.", "r²SCAN puts Cu's and Ag's filled d levels too high, so such a compound's gap is typically 0.6 to 1.1 eV too narrow, and can close."], "structure": {"cell": {"a": 6.176, "b": 7.505, "c": 8.335}, "sites": [["Ba", "2a", 0, 0, 0], ["Cu", "4j", 0, 0.5, 0.1497], ["Zr", "2c", 0, 0, 0.5], ["S", "8k", 0.2252, 0.1794, 0.3236]], "relaxed_in": "r²SCAN", "starting_structure": "a calculated one from the Alexandria database"}, "values": {"powder_d_pm_per_V": 14.2, "largest_d_with_pump_and_harmonic_polarised_alike_pm_per_V": 19.3, "light_polarised_for_that_d": "at θ = 55° from z and φ = 45° from x", "d_pm_per_V": {"d14": -16.7}, "refractive_indices_for_light_polarised": {"along a": 2.584, "along b": 2.419, "along c": 2.483}, "miller_ratio_pm_per_V": 0.099}, "ground_state": {"method": "r²SCAN", "program": "dft", "energy_above_hull_meV_per_atom": 93, "magnetic_order": "none"}, "notes_on_the_results": {"notes": ["Miller's ratio is the powder's d over the cube of the mean linear susceptibility. The run bounds its own numerical error at 0.04 pm/V in an entry of d."]}, "run_times": {"this_property": ["r²SCAN DFPT Raman tensors and χ⁽²⁾ with their ground state (8 atoms, 4×4×4 k-mesh, 6×6×6 k-mesh for the density and further k-points of its own for the field's response): 66 s on 16 vCPUs (Intel Xeon)."]}}